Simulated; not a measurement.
{"series": "The ions of ZrClₙ(OMe), in the gas", "what_changes": "the number of Cl ligands, n", "about": "These values are gathered from the members' own records, and the series may have further members that aren't given here. A pair of members is compared in the methods that have both. The methods disagree on it if two put it in opposite orders, each by more than any stated margin, and it's otherwise too close to tell if one is within that margin. Signs are counted likewise. A percentage is null where the mean size is within the margin. Agreement between methods doesn't show that they're right.", "quantities": [{"quantity": "the vertical ionisation energy, in eV", "methods_and_checks": ["Single points in PySCF, in a triple-zeta basis with diffuse functions (quadruple zeta for CCSD(T)), on ωB97X-D3(BJ) structures, with a shared spin–orbit shift and, unless the value is vertical, zero-point energy. A member may never have been made. The check that follows covers only the members that are marked as within it. On 24 measured vertical ionisation energies of transition metals' compounds (d⁰ and d¹⁰ halides and oxides, metallocenes and two carbonyls), ωB97M-V is off by a mean of 0.22 eV (2.3%), which passes the limit of 5% that was set beforehand, as do its trends."], "members": [{"member": "Zr(OMe)", "note": "In the reference determinant of B2GP-PLYP-D3(BJ), Zr(OMe) is a mixture of spins (⟨S²⟩ is 0.95, against 0.75 for a pure doublet), which makes B2GP-PLYP-D3(BJ) less sure.", "ωB97M-V": 6.05, "PBE0-D3(BJ)": 5.81, "r²SCAN-D4": 5.78, "B2GP-PLYP-D3(BJ)": 5.94, "CCSD(T)": 6.17}, {"member": "ZrCl(OMe)", "note": "The lowest state of ZrCl(OMe)⁺ at the neutral's structure differs from the neutral's by more than one electron's orbital, so a spectrum's first strong band may be another's. The singlet of ZrCl(OMe) lies too close to its triplet to be sure of its spin.", "ωB97M-V": 6.68, "PBE0-D3(BJ)": 6.81, "r²SCAN-D4": 6.84, "B2GP-PLYP-D3(BJ)": 6.76, "CCSD(T)": 6.84}, {"member": "ZrCl2(OMe)", "ωB97M-V": 7.38, "PBE0-D3(BJ)": 7.37, "r²SCAN-D4": 7.32, "B2GP-PLYP-D3(BJ)": 7.32, "CCSD(T)": 7.37}, {"member": "ZrCl3(OMe)", "ωB97M-V": 11.36, "PBE0-D3(BJ)": 10.86, "r²SCAN-D4": 10.5, "B2GP-PLYP-D3(BJ)": 11.47, "CCSD(T)": 11.49}], "agreement": {"margin": 0.05, "all methods": {"on_each_member's_sign": {"agree": 4, "disagree": 0}, "on_each_pair's_order": {"agree": 6, "disagree": 0}}, "PBE0-D3(BJ) against ωB97M-V": {"on_each_member's_sign": {"agree": 4, "disagree": 0}, "on_each_pair's_order": {"agree": 6, "disagree": 0}, "mean_difference": -0.155, "mean_absolute_difference_as_percent_of_the_mean_size": 2.8, "mean_absolute_difference_in_changes_between_members_as_percent_of_their_mean_size": 12.7}, "r²SCAN-D4 against ωB97M-V": {"on_each_member's_sign": {"agree": 4, "disagree": 0}, "on_each_pair's_order": {"agree": 6, "disagree": 0}, "mean_difference": -0.257, "mean_absolute_difference_as_percent_of_the_mean_size": 4.3, "mean_absolute_difference_in_changes_between_members_as_percent_of_their_mean_size": 19.7}, "B2GP-PLYP-D3(BJ) against ωB97M-V": {"on_each_member's_sign": {"agree": 4, "disagree": 0}, "on_each_pair's_order": {"agree": 6, "disagree": 0}, "mean_difference": 0.005, "mean_absolute_difference_as_percent_of_the_mean_size": 1.1, "mean_absolute_difference_in_changes_between_members_as_percent_of_their_mean_size": 4.8}, "CCSD(T) against ωB97M-V": {"on_each_member's_sign": {"agree": 4, "disagree": 0}, "on_each_pair's_order": {"agree": 6, "disagree": 0}, "mean_difference": 0.1, "mean_absolute_difference_as_percent_of_the_mean_size": 1.3, "mean_absolute_difference_in_changes_between_members_as_percent_of_their_mean_size": 3.1}}}, {"quantity": "the adiabatic ionisation energy, in eV", "methods_and_checks": ["Single points in PySCF, in a triple-zeta basis with diffuse functions (quadruple zeta for CCSD(T)), on ωB97X-D3(BJ) structures, with a shared spin–orbit shift and, unless the value is vertical, zero-point energy. A member may never have been made. Each ion has the lowest form that any start reached. Other isomers weren't searched for, and may lie lower. The check that follows covers only the members that are marked as within it. On 23 measured adiabatic ionisation energies of transition metals' compounds (small oxides, carbonyls, Cp compounds and three monofluorides), ωB97M-V is off by a mean of 0.22 eV (2.9%), which passes the limit of 5% that was set beforehand, as do its trends."], "members": [{"member": "Zr(OMe)", "note": "In the reference determinant of B2GP-PLYP-D3(BJ), Zr(OMe) is a mixture of spins (⟨S²⟩ is 0.95, against 0.75 for a pure doublet), which makes B2GP-PLYP-D3(BJ) less sure.", "ωB97M-V": 6.01, "PBE0-D3(BJ)": 5.77, "r²SCAN-D4": 5.75, "B2GP-PLYP-D3(BJ)": 5.9, "CCSD(T)": 6.13}, {"member": "ZrCl(OMe)", "note": "The singlet of ZrCl(OMe) lies too close to its triplet to be sure of its spin.", "ωB97M-V": 6.4, "PBE0-D3(BJ)": 6.44, "r²SCAN-D4": 6.41, "B2GP-PLYP-D3(BJ)": 6.41, "CCSD(T)": 6.45}, {"member": "ZrCl2(OMe)", "ωB97M-V": 7.17, "PBE0-D3(BJ)": 7.11, "r²SCAN-D4": 7.08, "B2GP-PLYP-D3(BJ)": 7.1, "CCSD(T)": 7.16}, {"member": "ZrCl3(OMe)", "ωB97M-V": 10.55, "PBE0-D3(BJ)": 10.37, "r²SCAN-D4": 10.25, "B2GP-PLYP-D3(BJ)": 10.66, "CCSD(T)": 10.75}], "agreement": {"margin": 0.05, "all methods": {"on_each_member's_sign": {"agree": 4, "disagree": 0}, "on_each_pair's_order": {"agree": 6, "disagree": 0}}, "PBE0-D3(BJ) against ωB97M-V": {"on_each_member's_sign": {"agree": 4, "disagree": 0}, "on_each_pair's_order": {"agree": 6, "disagree": 0}, "mean_difference": -0.11, "mean_absolute_difference_as_percent_of_the_mean_size": 1.7, "mean_absolute_difference_in_changes_between_members_as_percent_of_their_mean_size": 6.7}, "r²SCAN-D4 against ωB97M-V": {"on_each_member's_sign": {"agree": 4, "disagree": 0}, "on_each_pair's_order": {"agree": 6, "disagree": 0}, "mean_difference": -0.16, "mean_absolute_difference_as_percent_of_the_mean_size": 2.2, "mean_absolute_difference_in_changes_between_members_as_percent_of_their_mean_size": 7.6}, "B2GP-PLYP-D3(BJ) against ωB97M-V": {"on_each_member's_sign": {"agree": 4, "disagree": 0}, "on_each_pair's_order": {"agree": 6, "disagree": 0}, "mean_difference": -0.015, "mean_absolute_difference_as_percent_of_the_mean_size": 1.0, "mean_absolute_difference_in_changes_between_members_as_percent_of_their_mean_size": 5.1}, "CCSD(T) against ωB97M-V": {"on_each_member's_sign": {"agree": 4, "disagree": 0}, "on_each_pair's_order": {"agree": 6, "disagree": 0}, "mean_difference": 0.09, "mean_absolute_difference_as_percent_of_the_mean_size": 1.3, "mean_absolute_difference_in_changes_between_members_as_percent_of_their_mean_size": 4.9}}}, {"quantity": "the adiabatic electron affinity, in eV", "methods_and_checks": ["Single points in PySCF, in a triple-zeta basis with diffuse functions (quadruple zeta for CCSD(T)), on ωB97X-D3(BJ) structures, with a shared spin–orbit shift and, unless the value is vertical, zero-point energy. A member may never have been made. Each ion has the lowest form that any start reached. Other isomers weren't searched for, and may lie lower. The check that follows covers only the members that are marked as within it. On 36 measured adiabatic electron affinities of transition metals' compounds (mostly oxides and carbonyls, with only two halides), ωB97M-V is off by a mean of 0.20 eV (9.8%), which passes the limit of 12% that was set beforehand, as do its trends."], "members": [{"member": "Zr(OMe)", "note": "In the reference determinant of B2GP-PLYP-D3(BJ), Zr(OMe) is a mixture of spins (⟨S²⟩ is 0.95, against 0.75 for a pure doublet), which makes B2GP-PLYP-D3(BJ) less sure. In the reference determinant of B2GP-PLYP-D3(BJ), Zr(OMe)⁻ is a mixture of spins (⟨S²⟩ is 2.29, against 2.00 for a pure triplet), which makes B2GP-PLYP-D3(BJ) less sure.", "ωB97M-V": 0.33, "PBE0-D3(BJ)": 0.53, "r²SCAN-D4": 0.51, "B2GP-PLYP-D3(BJ)": 0.22, "CCSD(T)": 0.33}, {"member": "ZrCl(OMe)", "note": "The singlet of ZrCl(OMe) lies too close to its triplet to be sure of its spin.", "ωB97M-V": 1.12, "PBE0-D3(BJ)": 0.88, "r²SCAN-D4": 0.77, "B2GP-PLYP-D3(BJ)": 1.05, "CCSD(T)": 1.17}, {"member": "ZrCl2(OMe)", "ωB97M-V": 0.95, "PBE0-D3(BJ)": 0.8, "r²SCAN-D4": 0.79, "B2GP-PLYP-D3(BJ)": 0.91, "CCSD(T)": 1.02}, {"member": "ZrCl3(OMe)", "ωB97M-V": 1.04, "PBE0-D3(BJ)": 0.98, "r²SCAN-D4": 0.96, "B2GP-PLYP-D3(BJ)": 0.89, "CCSD(T)": 0.94}], "agreement": {"margin": 0.05, "all methods": {"on_each_member's_sign": {"agree": 4, "disagree": 0}, "on_each_pair's_order": {"agree": 3, "disagree": 2, "too_close_to_tell": 1}}, "PBE0-D3(BJ) against ωB97M-V": {"on_each_member's_sign": {"agree": 4, "disagree": 0}, "on_each_pair's_order": {"agree": 5, "disagree": 1}, "mean_difference": -0.0625, "mean_absolute_difference_as_percent_of_the_mean_size": 18.9, "mean_absolute_difference_in_changes_between_members_as_percent_of_their_mean_size": 57.3}, "r²SCAN-D4 against ωB97M-V": {"on_each_member's_sign": {"agree": 4, "disagree": 0}, "on_each_pair's_order": {"agree": 4, "disagree": 1, "too_close_to_tell": 1}, "mean_difference": -0.103, "mean_absolute_difference_as_percent_of_the_mean_size": 22.4, "mean_absolute_difference_in_changes_between_members_as_percent_of_their_mean_size": 67.9}, "B2GP-PLYP-D3(BJ) against ωB97M-V": {"on_each_member's_sign": {"agree": 4, "disagree": 0}, "on_each_pair's_order": {"agree": 5, "disagree": 0, "too_close_to_tell": 1}, "mean_difference": -0.0925, "mean_absolute_difference_as_percent_of_the_mean_size": 10.8, "mean_absolute_difference_in_changes_between_members_as_percent_of_their_mean_size": 15.0}, "CCSD(T) against ωB97M-V": {"on_each_member's_sign": {"agree": 4, "disagree": 0}, "on_each_pair's_order": {"agree": 5, "disagree": 1}, "mean_difference": 0.005, "mean_absolute_difference_as_percent_of_the_mean_size": 6.4, "mean_absolute_difference_in_changes_between_members_as_percent_of_their_mean_size": 22.8}}}, {"quantity": "the peak of the total cross section for ionisation by electrons, in Å²", "methods_and_checks": ["The binary-encounter-Bethe (BEB) model, on PySCF's Hartree–Fock orbitals with its threshold moved to DFT's ionisation energy, or on G₀W₀'s levels from ωB97X-D3(BJ). Both have core potentials beyond Ne. On 1 measured peak cross section of a transition metal's compound, BEB on Hartree–Fock's levels is off by 0.30 Å² (2.0%), but that is too few to judge."], "members": [{"member": "Zr(OMe)", "note": "In the reference determinant of B2GP-PLYP-D3(BJ), Zr(OMe) is a mixture of spins (⟨S²⟩ is 0.95, against 0.75 for a pure doublet), which makes B2GP-PLYP-D3(BJ) less sure.", "BEB on Hartree–Fock's levels": 10.3, "BEB on G₀W₀'s levels": 12.0}, {"member": "ZrCl(OMe)", "note": "The singlet of ZrCl(OMe) lies too close to its triplet to be sure of its spin.", "BEB on Hartree–Fock's levels": 12.4, "BEB on G₀W₀'s levels": 14.1}, {"member": "ZrCl2(OMe)", "BEB on Hartree–Fock's levels": 14.5, "BEB on G₀W₀'s levels": 16.4}, {"member": "ZrCl3(OMe)", "BEB on Hartree–Fock's levels": 16.7, "BEB on G₀W₀'s levels": 18.9}], "agreement": {"BEB on G₀W₀'s levels against BEB on Hartree–Fock's levels": {"on_each_member's_sign": {"agree": 4, "disagree": 0}, "on_each_pair's_order": {"agree": 6, "disagree": 0}, "mean_difference": 1.87, "mean_absolute_difference_as_percent_of_the_mean_size": 13.9, "mean_absolute_difference_in_changes_between_members_as_percent_of_their_mean_size": 8.0}}}, {"quantity": "the mean static electronic polarisability, in Å³", "methods_and_checks": ["ωB97M-V without its VV10 term, in PySCF, with all electrons in x2c-TZVPPall and diffuse functions. The polarisability is the electronic part alone, from the dipole in small static fields. The check that follows covers only the members that are marked as within it. On 16 measured polarisabilities (of hydrides, halides, three metallocenes and OsO4), ωB97M-V is off by a mean of 0.31 Å³ (3.6%), which passes the limit of 6% that was set beforehand, as do its trends."], "members": [{"member": "Zr(OMe)", "note": "In the reference determinant of B2GP-PLYP-D3(BJ), Zr(OMe) is a mixture of spins (⟨S²⟩ is 0.95, against 0.75 for a pure doublet), which makes B2GP-PLYP-D3(BJ) less sure.", "ωB97M-V": 20.1}, {"member": "ZrCl(OMe)", "note": "The singlet of ZrCl(OMe) lies too close to its triplet to be sure of its spin.", "ωB97M-V": 15.9}, {"member": "ZrCl2(OMe)", "ωB97M-V": 13.7}, {"member": "ZrCl3(OMe)", "ωB97M-V": 15.0}]}]}